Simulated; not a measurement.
{"formula": "BaNiIn", "space_group": "C2/m", "property": "electric field gradients and quadrupole couplings", "method": {"name": "r²SCAN", "program": "our DFT code", "known_error": "In our tests on 74 crystals, 83 quadrupole couplings of various elements lay typically 10% from the measured ones, and within 25% four times in five, though small ones can be far off."}, "notes": ["The gradients are for atoms at rest. Vzz is the tensor's principal value of largest size. A coupling is the size of eQVzz/h, for the isotope's tabulated quadrupole moment Q (Stone, IAEA, INDC(NDS)-0833, 2021).", "Spin–orbit coupling is left out, which can move the gradients at and beside In. In our tests it moved some heavy elements' by next to nothing, and Bi's in Bi₂Se₃ by over half.", "The gradient at Ni is less sure than the known error says. In our repeats of gradients over 0.3 × 10²¹ V/m² that passed our other checks, our DFT code's and VASP's sizes differed by over a quarter at 17 of 48 sites of Ni and 12 of 44 of Ir, against 4% of all others."], "caution": "Some of these results are doubtful; see the notes after them.", "structure": {"cell": {"a": 13.1, "b": 4.31, "c": 6.036, "beta": 99.18}, "sites": [["Ba", "4i", 0.1168, 0, 0.317], ["Ni", "4i", 0.2168, 0, 0.9052], ["In", "4i", 0.3914, 0, 0.1776]], "relaxed_in": "r²SCAN", "starting_structure": "a calculated one from the Alexandria database"}, "values": {"sites": {"Ba": {"Vzz_1e21_V_per_m2": -5.24, "asymmetry": 0.2, "isotope": "137Ba", "quadrupole_coupling_size_MHz": 29.9, "highest_NQR_line_MHz": 15.0}, "Ni": {"Vzz_1e21_V_per_m2": 2.78, "asymmetry": 0.03, "isotope": "61Ni", "quadrupole_coupling_size_MHz": 10.9, "highest_NQR_line_MHz": 5.45}, "In": {"Vzz_1e21_V_per_m2": 12.2, "asymmetry": 0.01, "Vzz_axis": "at 84° to its shortest bond (to Ni)", "isotope": "115In", "quadrupole_coupling_size_MHz": 227, "highest_NQR_line_MHz": 37.8}}}, "ground_state": {"method": "r²SCAN", "program": "our DFT code", "energy_above_hull_meV_per_atom": 70, "magnetic_order": "none"}, "notes_on_the_results": {"notes": ["By Löwdin's projections, In's p orbital along the axis of Vzz holds 0.71 electrons, and the two across it 0.78 each on average. These counts move charge from anions to cations, so they compare only between sites with like neighbours, and to about 0.03 electron. In our tests an imbalance of under 0.2 electron followed the gradient poorly.", "At Ba and Ni, a coarser mesh of k-points may change the gradient by up to a quarter, or by 0.04 × 10²¹ V/m² where it is small."]}, "run_times": {"this_property": ["Our DFT code, r²SCAN single point with electric field gradients, 2 runs (6 atoms): 20 s (1,200 k-points) and 31 s (2,304 k-points) on 16 vCPUs (AMD EPYC).", "Our DFT code, r²SCAN single point (6 atoms, 576 k-points): 43 s on 4 vCPUs (AMD EPYC).", "Together these used 16 vCPU-minutes."]}}